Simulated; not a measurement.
{"material": "Pm-3m YZn(110) on P-6m2 LiPd(10-10)", "family": "joints between two conductors", "design": {"substrate": "LiPd", "film": "YZn", "fit": 1}, "method": "One abrupt interface between two stoichiometric slabs in vacuum, at 0 K, with the film strained to the substrate. Indices are on the axes of each space group's standard setting. Each crystal was relaxed beforehand in r²SCAN+rVV10 in VASP. The learned potential PET-MAD ranked its faces and endings, and with D3 chose the arrangement, and but for magnetic metals and some other magnets set the film's thinning and inner displacements and each slab's far face, which DFT holds as they are. r²SCAN+rVV10 in our DFT code (PAW, 480 eV, dipole correction) relaxed up to 6 Å on each side of the interface, and the same atoms of each slab alone, for up to three pairs of endings. The values are those of the pair with the highest work of separation less the cost of its two cuts, which is the potential's less what the bare slabs gain in DFT.", "check_against_measurements": {"summary": "The works were compared with published values for 30 pairs. The 6 pairs of solid elements, whose values rest on estimated surface energies, were 0.27 J/m² off (root mean square), but the 24 of a metal on a carbide, nitride or boride, mostly measured as liquid drops and then raised by 28% (the median by which the solid metals' calculated surface energies exceed their liquids' measured surface tensions), were 1.3 J/m² too high on average, and their differences hardly beat predicting none (1.15 against 1.26 J/m²). The work functions of 41 faces, nearly all of elements, were 0.31 eV off, and 0.11 eV too low on average. Works between other compounds, and the distance, are unchecked. About a fifth of the library was added after this comparison: most of its magnets, ordered alloys and semimetals, every crystal of over 24 atoms, and those with Pr, Nd or a noble gas.", "properties": {"work of separation": {"bar": "missed, with an error in a change of 1.18 J/m², against a bar of 0.45 and 1.44 for predicting no change", "least_change_taken_as_resolved": "1.45 J/m²"}, "contact potential": {"bar": "missed, with an error in a change of 0.41 eV, against a bar of 0.30 and 0.82 for predicting no change", "least_change_taken_as_resolved": "0.45 eV"}}}, "warnings": ["Nothing tests how far the two crystals would react in time, or whether this interface could be grown. Other faces, endings or oxygen contents can give very different values."], "substrate": {"formula": "LiPd", "space_group": "P-6m2", "lattice_lengths_A": [2.76, 2.76, 4.127], "face": "(10-10)", "cells_in_the_ending": 1, "outer_planes_before_relaxing": "Pd, Li at 0.8 Å, Pd at 2.4 Å", "on_the_relaxed_bare_face": "each element's outermost atom lies at a depth of 0.0 Å for Pd and 0.4 Å for Li", "bare_work_function_eV": 4.55}, "film": {"formula": "YZn", "space_group": "Pm-3m", "lattice_lengths_A": [3.553, 3.553, 3.553], "face": "(110)", "cells_in_the_ending": 1, "outer_planes_before_relaxing": "YZn, YZn at 2.5 Å", "on_the_relaxed_bare_face": "each element's outermost atom lies at a depth of 0.0 Å for Y and 0.1 Å for Zn", "note": "The lattice lengths are the unstrained crystal's, and the bare levels the strained film's.", "bare_work_function_eV": 3.75}, "fit": "2 cells of YZn(110) on 3 of LiPd(10-10), with [1-10] along [1-21-3], in 34.2 Å² and 50 atoms; the film is strained by +0.6% and −4.9% in the plane and +1.6% along its normal", "values": {"work_of_separation_J_per_m2": 3.37, "shortest_distance_across_A": 2.62, "contact_potential_eV": -0.8}, "standard_errors": {}, "definitions": {"work_of_separation_J_per_m2": "The energy to part the interface into two relaxed slabs, with the film still strained.", "shortest_distance_across_A": "The shortest distance between an atom of the substrate and one of the film.", "contact_potential_eV": "The film's work function less the substrate's, on the bare faces that join."}, "search": ["the learned potential PET-MAD, with D3's dispersion, relaxed 32 placings, and has a work of separation of 3.51 J/m² for this one", "LiPd ends, before relaxing and in one cell of its face, in Pd, Li at 0.8 Å, Pd at 2.4 Å", "YZn ends, before relaxing and in one cell of its face, in YZn, YZn at 2.5 Å"], "other_endings": [], "bonding": "shortest distance across 2.62 Å (Zn–Pd, the film's atom first); contacts within 1.17 times their covalent radii and 0.7 Å of both atoms' shortest: Zn–Pd 11.7 per nm² at 2.62–2.67 Å, Y–Pd 17.6 per nm² at 2.72–3.03 Å, Zn–Li 5.9 per nm² at 2.84 Å, Y–Li 2.9 per nm² at 2.93 Å", "structure": {"cell_A": [[2.76, 4.127, 0.0], [-5.52, 4.127, 0.0], [0.0, 0.0, 35.84]], "symbols": "Li Pd Li Pd Li Pd Li Pd Li Pd Li Pd Li Pd Li Pd Li Pd Li Pd Li Pd Li Pd Li Pd Li Pd Li Pd Y Zn Y Zn Y Zn Y Zn Y Zn Y Zn Y Zn Y Zn Y Zn Y Zn", "substrate_atoms": 30, "positions_from_the_learned_potential_A": [[-0.01, 4.12, 6.57], [-1.39, 6.19, 7.53], [-1.38, 4.13, 9.05], [-0.0, 6.19, 9.89], [-0.0, 4.13, 11.46], [-1.38, 6.2, 12.27], [-1.41, 4.16, 13.81], [-2.73, 2.12, 14.64], [-2.78, 4.1, 16.41], [-1.32, 6.07, 17.02], [-2.77, 4.12, 6.57], [1.37, 2.06, 7.53], [-4.14, 4.13, 9.05], [-2.76, 6.19, 9.89], [-2.76, 4.13, 11.46], [-4.14, 6.18, 12.27], [-4.13, 4.13, 13.88], [-2.75, 6.19, 14.68], [-5.47, 4.14, 16.39], [1.34, 2.17, 17.02], [2.75, 4.12, 6.57], [-1.39, 2.06, 7.53], [1.38, 4.13, 9.05], [-0.0, 2.06, 9.89], [2.76, 4.13, 11.46], [-1.38, 2.06, 12.26], [1.43, 4.1, 13.8], [-0.02, 2.01, 14.64], [0.02, 4.12, 15.94], [-1.37, 2.05, 17.19], [0.02, 4.11, 29.27], [-2.74, 3.08, 29.16], [-1.36, 2.04, 26.68], [-1.36, 5.14, 26.78], [0.01, 4.11, 24.17], [-2.75, 3.08, 24.17], [-1.36, 2.04, 21.53], [-1.26, 5.04, 21.65], [0.02, 4.11, 18.86], [-2.85, 3.14, 19.05], [-2.74, 6.17, 29.27], [0.02, 1.02, 29.16], [-4.12, 4.11, 26.68], [1.4, 3.08, 26.78], [-2.75, 6.17, 24.17], [0.01, 1.01, 24.17], [-4.12, 4.1, 21.69], [1.3, 3.17, 21.65], [-2.75, 6.17, 19.35], [0.12, 0.94, 19.04]], "relaxed_positions_A": [[-0.01, 4.12, 6.57], [-1.39, 6.19, 7.53], [-1.38, 4.13, 9.05], [-0.0, 6.19, 9.89], [0.0, 4.13, 11.46], [-1.38, 6.2, 12.29], [-1.4, 4.15, 13.83], [-2.73, 2.1, 14.64], [-2.77, 4.11, 16.44], [-1.32, 6.08, 17.03], [-2.77, 4.12, 6.57], [1.37, 2.06, 7.53], [-4.14, 4.13, 9.05], [-2.76, 6.19, 9.89], [-2.76, 4.13, 11.46], [-4.14, 6.18, 12.28], [-4.13, 4.12, 13.91], [-2.76, 6.19, 14.68], [-5.49, 4.13, 16.43], [1.33, 2.16, 17.03], [2.75, 4.12, 6.57], [-1.39, 2.06, 7.53], [1.38, 4.13, 9.05], [-0.0, 2.06, 9.89], [2.76, 4.13, 11.46], [-1.38, 2.06, 12.26], [1.42, 4.1, 13.83], [-0.02, 2.01, 14.65], [0.01, 4.12, 15.98], [-1.37, 2.05, 17.19], [0.02, 4.11, 29.34], [-2.75, 3.08, 29.23], [-1.37, 2.05, 26.75], [-1.37, 5.15, 26.85], [0.01, 4.11, 24.24], [-2.75, 3.08, 24.24], [-1.37, 2.05, 21.59], [-1.27, 5.07, 21.69], [0.01, 4.11, 18.91], [-2.84, 3.1, 19.09], [-2.74, 6.18, 29.34], [0.01, 1.02, 29.23], [-4.13, 4.11, 26.75], [1.4, 3.08, 26.85], [-2.75, 6.17, 24.24], [0.01, 1.01, 24.24], [-4.13, 4.11, 21.69], [1.3, 3.15, 21.7], [-2.75, 6.18, 19.35], [0.1, 0.99, 19.09]], "largest_force_eV_per_A": 0.01}, "run_times": ["structure search with the learned potential PET-MAD and D3 (50 atoms): 87 s on 16 vCPUs (AMD EPYC).", "r²SCAN+rVV10 relaxation of a slab in our DFT code, 3 runs (20 to 50 atoms): 38 to 158 s each on 16 vCPUs (Intel Xeon).", "r²SCAN+rVV10 single point of a slab in our DFT code, 3 runs (20 to 50 atoms): 37 to 113 s each on 16 vCPUs (Intel Xeon)."]}